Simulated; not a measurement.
{"material": "amorphous Al₃O₃N", "defect": "Ga in place of Al", "method": "These results are calculated by density functional theory, in the hybrid HSE06 unless a key names another functional. The film is modelled by 6 periodic cells, with no surface, which were chosen from 12 for a low energy and a wide gap. First the learned potential PET-MAD-S 1.6 quenched them from the melt at about 60 K/ps, with springs to keep hot anions from pairing. r²SCAN then aged each by keeping whichever of over 100 local disturbances lowered it, and r²SCAN+rVV10 relaxed it to zero stress. Plain r²SCAN then relaxed its atoms once more. Each site is a random Al atom of a cell. The film only relaxes about the defect, and isn't melted or annealed with it, so an impurity that was there during growth may be bonded otherwise. Our plane-wave PAW DFT code relaxed each charge at fixed volume and spin, first in r²SCAN (500 eV) from distorted starts and from the neighbouring charges' structures, and then in HSE06 (450 eV) from the best of those, at the k-point (¼, ¼, ¼), with Γ too for the band edges. Spin–orbit coupling and zero-point motion are left out. Charged cells have Kumagai and Oba's correction, and vertical levels that of Gake et al., both in our own code, with the film's dielectric constants from perturbation theory in r²SCAN, at Γ in one to three of its cells.", "known_error": "In our tests, mostly on vacancies, H and main-group guests in oxides and nitrides, a site's thermodynamic level in HSE06 moved by 0.05 eV in VASP at the same structures (root mean square), by 0.2 in a cell four times as large, and by 0.2 with 60% more starts, which moved a mean of six sites by 0.1. Most hardly moved, and a few by 1 eV or more. Those starts moved HSE06's vertical levels by 0.4 eV, and formation energies in both HSE06 and r²SCAN by 0.2, apart from two sites in Si₃N₄. Where we compared them, HSE06's gaps of such cells lay from about 1.5 eV under measured ones (SiO₂ and AlN) to about 1 over (Nb₂O₅), so whether a level near an edge is in a real film's gap isn't settled.", "check_against_measurements": "We found no measured level of an identified defect in an amorphous nitride. In HSE06, eleven vertical levels in amorphous oxides were 0.9 eV from measured absorption, photoemission and detrapping energies (root mean square), which misses our bar of 0.6, though an absorption also has the attraction that these leave out. The error in a change was 1.2 eV, against 2.1 for predicting none. HSE06's thermodynamic levels in two silicate glasses failed against redox potentials in melts: under 80% of pairs were in order, and changes were worse than predicting none. A melt compensates each charge and these cells don't, and the errors follow the defect's charge, by about 1 eV for each unit.", "definitions": "A level is the Fermi level at which two relaxed charges are equal in energy, whatever barrier lies between them. A vertical level keeps the atoms of its first charge, and has no attraction between electron and hole. Each method's edges are its own highest filled and lowest empty levels of the same cell with nothing added. They can be tail states, and they and the film's own traps can lie on the miscoordinated atoms that a fast quench leaves. U is the level at which a charge gains an electron less that at which it loses one. It is given only at sites where every carrier is on or beside the defect, and the spin on the Ga changes in both steps with no bond between anions made or broken, so its mean needn't be the difference of the mean levels. A carrier counts as spread if under about half of it lies in a sphere of 15 atoms' volume. So small a cell can't hold a shallow, hydrogen-like state. A state with no unpaired electron is spin-restricted. Each method has its own state of each charge, which is the lowest that it found, except that one with a spread carrier has to be 0.7 eV lower to count, and one with a carrier trapped elsewhere 0.5 eV. Charges that weren't tried can be lower, as the film itself can trap further carriers. A bond is any contact within 0.45 Å of the covalent radii's sum that no third atom bridges at over 80°. Formation energies have the Fermi level at the method's own valence edge, and exchange atoms with α-Ga and fcc Al. They leave out what the glass itself gained, where undoing the defect shows a gain. If the Ga held all the change, its formal valence would be the charge plus 3. An atom's spin or share is that in its Voronoi cell.", "charges_tried": ["+1", "0", "−1", "−2"], "site": "1 of 6", "place_angstrom": [5.99, 8.97, 6.45], "bonds_of_the_Al_that_was_there_in_r2scan": "O at 1.87, O at 1.89, N at 1.95, O at 1.98, N at 2.11 Å", "the_host_cells_atoms_by_number_of_bonds_in_r2scan": {"Al": {"4": 28, "5": 18, "6": 2}, "N": {"4": 16}, "O": {"3": 42, "4": 6}}, "structure_before_relaxing_made_from_the_r2scan_host": {"lattice_angstrom": [[10.774, 0.157, -0.122], [0.156, 10.521, -0.106], [-0.125, -0.107, 10.393]], "positions_angstrom": {"Al1": [10.01, 6.45, 3.83], "Al2": [9.03, 1.43, 5.79], "Al3": [8.91, 4.78, 9.29], "Al4": [5.64, 1.36, 5.29], "Al5": [7.68, 0.82, 0.96], "Al6": [2.91, 2.69, 2.61], "Al7": [1.27, 5.14, 8.08], "Al8": [4.89, 2.21, 9.53], "Al9": [9.44, 9.03, 2.05], "Al10": [3.37, 8.53, 4.75], "Al11": [6.07, 7.65, 3.89], "Al12": [5.68, 3.26, 1.41], "Al13": [7.52, 6.14, 5.97], "Al14": [10.36, 1.23, 1.78], "Al15": [0.39, 3.53, 4.42], "Al16": [7.42, 10.26, 3.69], "Al17": [6.94, 5.5, 3.08], "Al18": [7.24, 8.26, 1.04], "Al19": [1.81, 1.63, 10.02], "Al20": [9.11, 9.63, 8.13], "Al21": [4.69, 8.65, 9.72], "Al22": [5.06, 0.33, 1.96], "Al23": [8.85, 3.89, 2.1], "Al24": [1.78, 0.96, 4.71], "Al25": [5.54, 5.31, 9.24], "Al26": [4.84, 6.03, 6.11], "Al27": [10.25, 7.15, 7.22], "Al28": [6.33, 3.28, 6.9], "Al29": [2.38, 6.76, 10.2], "Al30": [2.74, 8.06, 7.6], "Al31": [7.39, 7.44, 8.73], "Al32": [1.24, 9.18, -0.06], "Al33": [1.91, 7.12, 2.56], "Al34": [1.87, 6.08, 5.5], "Al35": [10.3, 6.59, 0.78], "Al36": [6.49, 0.01, 8.87], "Al37": [3.19, 3.37, 5.77], "Al38": [1.0, 2.23, 6.86], "Al39": [0.38, 3.56, 1.07], "Al40": [0.56, 10.11, 7.22], "Al41": [9.68, 1.63, 9.02], "Al42": [9.36, 4.03, 6.96], "Al43": [2.33, 10.33, 2.22], "Al44": [8.98, 8.81, 5.14], "Al45": [3.57, 0.42, 7.5], "Al46": [3.39, 4.56, 0.68], "Al47": [4.64, 7.42, 1.71], "N48": [1.4, 6.79, 7.15], "N49": [10.15, 3.0, 5.73], "N50": [7.06, 8.84, 4.82], "N51": [2.11, 2.83, 4.29], "N52": [2.14, 3.19, 0.93], "N53": [9.74, 4.83, 0.56], "N54": [3.16, 6.29, 1.48], "N55": [6.66, 8.75, 9.76], "N56": [10.15, 5.36, 7.97], "N57": [4.9, 3.92, 10.24], "N58": [5.91, 1.47, 0.71], "N59": [2.81, 8.33, 9.42], "N60": [6.42, 7.02, 2.15], "N61": [4.21, 7.85, 6.32], "N62": [7.74, 9.84, 1.96], "N63": [6.2, 5.98, 4.72], "O64": [4.31, 3.71, 2.37], "O65": [7.42, 9.76, 7.37], "O66": [1.89, 8.7, 1.81], "O67": [4.75, -0.51, 8.6], "O68": [4.79, 9.22, 1.15], "O69": [10.84, 9.83, 8.81], "O70": [1.8, 3.84, 6.99], "O71": [7.35, 5.7, 9.3], "O72": [8.72, 5.33, 3.31], "O73": [2.31, 5.14, 9.49], "O74": [9.72, 8.23, 3.62], "O75": [10.38, 10.09, 1.11], "O76": [4.94, 2.91, 5.73], "O77": [0.61, 7.18, 10.34], "O78": [9.13, 6.86, 5.64], "O79": [7.71, 4.49, 6.58], "O80": [4.86, 6.79, 9.92], "O81": [5.05, 10.56, 6.09], "O82": [8.79, 0.1, 4.65], "O83": [4.45, 8.07, 3.44], "O84": [2.8, 10.04, 4.12], "O85": [5.85, 0.78, 3.61], "O86": [10.16, 8.96, 6.5], "O87": [1.85, 0.24, 0.53], "O88": [3.33, 1.58, 9.03], "O89": [7.06, 4.02, 2.12], "O90": [2.33, 9.75, 7.17], "O91": [3.51, 1.04, 2.34], "O92": [2.07, 7.37, 4.32], "O93": [0.46, 5.27, 4.8], "O94": [2.72, 1.62, 6.4], "O95": [0.7, 1.71, 8.53], "O96": [9.4, 0.74, 7.43], "O97": [7.26, 1.95, 5.84], "O98": [10.54, 3.45, 2.64], "O99": [5.31, 4.86, 7.5], "O100": [0.86, 0.83, 3.06], "O101": [0.33, 6.33, 2.46], "O102": [8.96, 7.67, 1.02], "O103": [6.68, 7.24, 7.11], "O104": [3.39, 5.18, 5.51], "O105": [10.62, 2.14, 0.23], "O106": [0.5, 0.65, 5.9], "O107": [8.19, 0.52, 9.65], "O108": [8.87, 3.16, 8.53], "O109": [6.04, 1.97, 8.24], "O110": [8.69, 1.96, 1.89], "O111": [9.06, 7.84, 8.43], "Ga112": [5.99, 8.97, 6.45]}}, "gap_in_hse06_ev": 4.67, "gap_in_r2scan_ev": 3.72, "levels": [{"charges": "+1/0", "above_valence_edge_in_hse06_ev": 1.31, "below_conduction_edge_in_hse06_ev": 3.35, "above_valence_edge_in_r2scan_ev": 0.64, "notes_on_hse06": ["Here a carrier lies mainly on the film's atoms beyond the defect's first neighbours at charge +1, in a trap that the film has anyway or that the defect made."]}, {"charges": "0/−1", "above_valence_edge_in_hse06_ev": 5.26, "below_conduction_edge_in_hse06_ev": -0.6, "above_valence_edge_in_r2scan_ev": 4.47, "notes_on_hse06": ["Here it lies above the conduction edge, so charge −1 is at best metastable."]}, {"charges": "−1/−2", "above_valence_edge_in_hse06_ev": 3.83, "below_conduction_edge_in_hse06_ev": 0.84, "above_valence_edge_in_r2scan_ev": 3.25, "notes_on_hse06": ["Here a carrier lies mainly on the film's atoms beyond the defect's first neighbours at charge −2, in a trap that the film has anyway or that the defect made."]}, {"charges": "0/−2", "above_valence_edge_in_hse06_ev": 4.55, "below_conduction_edge_in_hse06_ev": 0.12, "above_valence_edge_in_r2scan_ev": 3.86, "notes_on_hse06": ["Here a carrier lies mainly on the film's atoms beyond the defect's first neighbours at charge −2, in a trap that the film has anyway or that the defect made."]}], "vertical_levels": [{"from_charge": "−1", "to_charge": "0", "above_valence_edge_in_hse06_ev": 3.24, "below_conduction_edge_in_hse06_ev": 1.43}], "states_in_hse06": [{"charge": "+1", "unpaired_electrons": 1, "carriers": "some trapped elsewhere in the film", "lowest_of_the_charges_tried_at_fermi_levels": "below 1.31 eV", "formation_energy_in_r2scan_ev": 1.89, "correction_included_in_hse06_ev": 0.25, "bonds_of_the_added_Ga": "O at 1.95, O at 1.95, N at 1.96, O at 2.05, N at 2.08 Å", "atoms_with_most_spin": [{"atom": "N59", "spin": 0.75, "from_the_added_atom_angstrom": 4.1, "bonds": "Al at 1.82, Al at 1.84, Al at 1.89 Å"}, {"atom": "O80", "spin": 0.17, "from_the_added_atom_angstrom": 4.3, "bonds": "Al at 1.79, Al at 1.93, Al at 2.11 Å"}], "other_minima": [{"uncorrected_energy_over_this_in_hse06_ev": 0.19, "unpaired_electrons": 1}], "unpaired_electrons_tried_in_either_method": [1], "starts": {"HSE06": 3, "r²SCAN": 8}, "largest_force_ev_per_angstrom": 0.013, "relaxed_positions_of_atoms_that_moved_over_0.15_angstrom": {"Al14": [10.33, 1.37, 1.87], "Al21": [4.87, 8.72, 9.72], "Al32": [0.81, 9.31, 0.22], "N59": [3.15, 8.08, 9.27], "O75": [10.3, 10.19, 1.19], "O90": [2.32, 9.73, 7.37]}}, {"charge": "0", "unpaired_electrons": 0, "lowest_of_the_charges_tried_at_fermi_levels": "above 1.31 eV and below 4.55 eV", "formation_energy_in_r2scan_ev": 2.53, "bonds_of_the_added_Ga": "O at 1.95, O at 1.96, N at 1.98, O at 2.07, N at 2.08 Å", "unpaired_electrons_tried_in_either_method": [0], "starts": {"HSE06": 1, "r²SCAN": 8}, "largest_force_ev_per_angstrom": 0.012}, {"charge": "−1", "unpaired_electrons": 1, "carriers": "on or beside the defect", "formation_energy_in_r2scan_ev": 7.0, "correction_included_in_hse06_ev": 0.14, "bonds_of_the_added_Ga": "O at 1.93, N at 2.00, O at 2.02, O at 2.18 Å", "atoms_with_most_spin": [{"atom": "Ga112", "spin": 0.4}, {"atom": "N61", "spin": 0.15, "from_the_added_atom_angstrom": 2.8, "bonds": "Al at 1.84, Al at 1.86, Al at 1.87, Al at 2.31 Å"}], "other_minima": [{"uncorrected_energy_over_this_in_hse06_ev": -0.38, "unpaired_electrons": 1, "carriers": "some trapped elsewhere in the film"}], "unpaired_electrons_tried_in_either_method": [1], "starts": {"HSE06": 2, "r²SCAN": 12}, "largest_force_ev_per_angstrom": 0.03, "relaxed_positions_of_atoms_that_moved_over_0.15_angstrom": {"Al34": [2.02, 6.2, 5.57], "N50": [7.26, 8.85, 4.68], "N61": [3.77, 7.52, 6.3], "Ga112": [6.08, 9.02, 6.29]}}, {"charge": "−2", "unpaired_electrons": 0, "carriers": "some trapped elsewhere in the film", "lowest_of_the_charges_tried_at_fermi_levels": "above 4.55 eV", "formation_energy_in_r2scan_ev": 10.25, "correction_included_in_hse06_ev": 0.6, "bonds_of_the_added_Ga": "O at 1.94, O at 1.95, N at 1.97, O at 2.06, N at 2.08 Å", "shortest_new_or_shortened_unbridged_contacts_between_the_films_cations": ["Al7–Al39 at 2.64 Å"], "trapped_pairs": [{"what": "a pair of electrons", "mainly_on": [{"atom": "Al39", "share": 0.3, "from_the_added_atom_angstrom": 8.3, "bonds": "O at 1.87, N at 1.88, N at 1.93, Al at 2.65 Å"}, {"atom": "Al7", "share": 0.2, "from_the_added_atom_angstrom": 6.5, "bonds": "O at 1.84, O at 1.87, N at 2.03, N at 2.15, Al at 2.65 Å"}]}], "other_minima": [{"uncorrected_energy_over_this_in_hse06_ev": 0.66, "unpaired_electrons": 0, "carriers": "on or beside the defect"}], "unpaired_electrons_tried_in_either_method": [0, 2], "starts": {"HSE06": 3, "r²SCAN": 32}, "largest_force_ev_per_angstrom": 0.044, "relaxed_positions_of_atoms_that_moved_over_0.15_angstrom": {"Al5": [7.91, 0.76, 0.96], "Al7": [1.17, 4.92, 8.35], "Al9": [9.44, 9.18, 2.12], "Al14": [10.38, 1.67, 1.85], "Al29": [2.53, 6.69, 10.16], "Al32": [1.41, 9.08, -0.2], "Al39": [0.54, 3.81, 0.18], "N56": [9.98, 5.45, 7.85], "O73": [2.72, 5.17, 9.36], "O75": [10.0, 10.55, 1.3], "O95": [0.74, 1.43, 8.41], "O98": [10.39, 3.31, 2.77], "O102": [9.07, 7.83, 1.01], "O105": [10.7, 2.2, 0.1], "O110": [8.62, 2.2, 1.64]}}]}